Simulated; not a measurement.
{"formula": "Ge", "space_group": "Fd-3m", "property": "the electronic and static permittivities, Born charges and optical vibrations at Γ", "method": {"name": "the dielectric response, starting from the crystal as relaxed in HSE06+D3", "program": "our DFT code", "run_in": "HSE06+D3", "as_run": ["Our DFT code calculated the response to a field and the vibrations at Γ by perturbation theory in HSE06+D3, for the relaxed crystal."], "by_quantity": ["birefringence: HSE06+D3, of the electrons alone, at long wavelengths; in size", "refractive index: HSE06+D3, of the electrons alone, at long wavelengths"], "in_general": "Perturbation theory gives the electronic permittivity and, except in most magnets, the Born charges. Where it can't take the ground state's functional, another stands in. Harmonic vibrations give the ions' part. Against measurements, r²SCAN's electronic permittivity was typically 5% off (HSE06's 2%), at worst 31% high or 66% low, and the top frequency 3%. Across 120 crystals, r²SCAN's static permittivity was typically 4% off below 20, and 21% above. Our DFT code gives the electrons' response and force constants. A repeat uses VASP. Our own scripts take slopes where runs give only forces or Berry phases, impose symmetry and sum rules, find the modes, and apply Gonze and Lee's formulas."}, "notes": ["Our DFT code calculated the response to a field and the vibrations at Γ by perturbation theory in HSE06+D3, for the relaxed crystal.", "The Born charges are zero by symmetry."], "structure": {"origin_choice": 2, "cell": {"a": 5.619}, "sites": [["Ge", "8a", 0.125, 0.125, 0.125]], "relaxed_in": "HSE06+D3", "starting_structure": "a measured one from the Crystallography Open Database"}, "values": {"electronic_permittivity": 14.81, "static_permittivity": 14.8, "refractive_index": 3.849, "birefringence": 0, "lowest_optical_vibration_at_Γ_in_cm⁻¹": 313, "highest_vibration_at_Γ_without_the_longitudinal_shift_in_cm⁻¹": 313, "highest_vibration_at_Γ_with_the_longitudinal_shift_in_cm⁻¹": 313}, "notes_on_the_results": {"notes": ["Electronic permittivity ε∞, with the ions held: 14.81. Well below the gap and above the vibrations, the mean gives a refractive index of 3.849.", "No vibration is polar, so the static permittivity is the same.", "Optical vibrations at Γ in cm⁻¹: 313 (×3)."]}, "run_times": {"this_calculation": ["Our DFT code, HSE06+D3 DFPT Γ-point phonons with their ground state (2 atoms, 1,024 k-points): 61 s on 32 vCPUs (Intel Xeon).", "Our DFT code, HSE06 single point (2 atoms, 6×6×6 k-mesh): 5 s on 16 vCPUs (Intel Xeon).", "Our DFT code, HSE06 DFPT permittivity and Born charges with their ground state (2 atoms, 6×6×6 k-mesh, 8×8×8 non-uniform k-mesh for the field's response in a reduced basis, 3×3×3 k-mesh for the exact exchange in that response): 1.8 min on 16 vCPUs (Intel Xeon).", "Together these used 63 vCPU-minutes."]}}